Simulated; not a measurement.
{"formula": "Ba2SrAg3O6", "space_group": "P4/mmm", "property": "plasma frequency and Fermi velocity", "method": {"name": "r²SCAN", "program": "The DFT code and BoltzTraP2 26.3.1", "known_error": "In our tests on 28 metals, its plasma frequencies missed the measured ones by 13% in the median and were mostly too high, most of all in the magnets Fe and FeSn, at 1.7 and 2.6 times the measured."}, "notes": ["BoltzTraP2 interpolated the bands from 243 irreducible k-points. The sums over the Fermi surface are at 300 K, without spin–orbit coupling. The plasma frequency is Drude's, unscreened. All electrons are taken to have one mean free path λ, which isn't calculated. Correlations that make electrons heavier are left out."], "caution": "The crystal's structure or ground state is in some doubt; see the notes after the results.", "structure": {"cell": {"a": 4.072, "c": 12.489}, "sites": [["Ag", "1a", 0, 0, 0], ["Ag", "2g", 0, 0, 0.3613], ["Ba", "2h", 0.5, 0.5, 0.2025], ["Sr", "1d", 0.5, 0.5, 0.5], ["O", "2g", 0, 0, 0.1611], ["O", "4i", 0, 0.5, 0.3669]], "relaxed_in": "r²SCAN", "starting_structure": "a calculated one from the Alexandria database"}, "values": {"plasma_frequency_eV": 2.68, "rms_fermi_velocity_1e5_m_per_s": 3.25, "resistivity_times_mean_free_path_1e-16_ohm_m2": 34.6, "lowest_plasma_frequency_eV": 0.57, "highest_plasma_frequency_eV": 3.26, "resistivity_times_mean_free_path_along_best_axis_1e-16_ohm_m2": 23.5, "resistivity_times_mean_free_path_along_worst_axis_1e-16_ohm_m2": 690}, "ground_state": {"method": "r²SCAN", "program": "dft", "energy_above_hull_meV_per_atom": 64, "magnetic_order": "none"}, "notes_on_the_results": {"notes": ["The plasma frequency is 3.26 eV in the ab plane and 0.57 along c, with a root mean square of 2.68. On their own k-mesh, these sums have 0.45 states per eV and atom at the Fermi level.", "The resistivity times λ is 23.5 × 10⁻¹⁶ Ω m² in the ab plane and 690 along c, with a harmonic mean of 34.6.", "The remaining notes are on the crystal's structure and ground state.", "By the formula's charges, there are holes on its Ag or its anions, which r²SCAN may spread too far. So the real crystal may have moments or a gap, as most other salts with such holes do in our calculations."]}, "run_times": {"this_property": ["r²SCAN single point with band energies (12 atoms, 200 k-points, bands at 50 k-points): 21 s on 4 vCPUs (Intel Xeon).", "r²SCAN single point with band energies, 4 runs (12 atoms, 200 k-points): from 12 s (bands at 112 k-points) to 21 s (bands at 320 k-points) on 16 vCPUs, summing to 65 s.", "BoltzTraP2, band interpolation and Boltzmann transport, 3 runs (12 atoms, 5 bands): from 6 s (50 irreducible k-points) to 6 s (243 irreducible k-points) on 4 vCPUs (AMD EPYC), summing to 18 s.", "Together these used 20 vCPU-minutes."]}}